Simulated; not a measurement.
{"formula": "Y2CrC2", "space_group": "C2/m", "property": "orbital make-up of the electronic states", "method": {"name": "r²SCAN, with Löwdin's projections of the states", "program": "our DFT code", "known_error": "In our tests on 61 crystals, our DFT code and VASP agreed within 0.05 eV on a centre and 1 point on a share nine times in ten, but another choice of orbitals often changes a share by 10 to 60% of itself, and typically moves a centre by 0.1 eV, or by 0.3 for an early metal's d and 0.7 for a metal's p."}, "notes": ["Our DFT code projects the states on free atoms' orbitals, made orthogonal by Löwdin's method, and our own script averages over energy, so counts and shares are approximate.", "A shell's centre is the mean energy of the middle 80% of its filled states, over all its element's atoms, and its marks are the means around their 10% and 90% points. Its count includes its share of the bonds, so a formally empty shell has one too.", "Energies are from the Fermi level, and states are counted down to −17 eV. A shell may have gaps between its marks, so its centre is a mean and needn't be a level. Weight in a distant band can pull a mark far out, and the centre too.", "Densities of states are of both spins, and are converged to about 5%, except beside narrow peaks and in dips. Those at the Fermi level are averaged over about 0.1 eV, so beside a steep edge they take in its tail.", "The rest of the states lies in shells that aren't named, such as most elements' outer s, or in no orbital, as between the atoms. Most metals' empty p shells aren't projected on, so their neighbours' counts and shares take in part of that weight.", "The d shell of Y is wide enough to take in part of the neighbours' states, so its weight in the filled states and at the Fermi level can be too high.", "The remaining notes are on the crystal's structure and ground state.", "r²SCAN puts the magnetic metals Cr, Fe and Co too low in energy beside many of their compounds, so one that has been made can seem unstable, most of all where that element is among its competing phases.", "r²SCAN can give a metal moments that are too large, or that the real one lacks, and can choose the wrong order."], "values": {"filled_shells": {"Y 4d": {"electrons_per_atom": 1.9, "centre_eV": null, "lower_mark_eV": null, "upper_mark_eV": -0.3}, "Cr 3d": {"electrons_per_atom": 4.9, "centre_eV": -2.37, "lower_mark_eV": -5.5, "upper_mark_eV": -0.8}, "C 2p": {"electrons_per_atom": 3.3, "centre_eV": -2.76, "lower_mark_eV": -4.1, "upper_mark_eV": -1.6}}, "states_at_the_fermi_level_per_eV_per_atom": 0.43, "mean_states_per_eV_per_atom_in_ranges_from_the_fermi_level": {"−1.5 to 0 eV": 0.47, "−0.3 to 0 eV": 0.48, "0 to 0.3 eV": 0.39, "0 to 1.5 eV": 0.57}, "shares_at_the_fermi_level_percent": {"Y 4d": 52, "Cr 3d": 31, "C 2p": 10, "the rest": 7}, "states_at_the_fermi_level_per_eV_per_atom_of_its_element": {"Y 4d": 0.56, "Cr 3d": 0.66, "C 2p": 0.11}}, "structure": {"cell": {"a": 11.028, "b": 5.095, "c": 6.655, "beta": 119.13}, "sites": [["Y", "4i", 0.0323, 0, 0.2749], ["Y", "4i", 0.3201, 0, 0.8804], ["Cr", "4i", 0.3682, 0, 0.3715], ["C", "4i", 0.1916, 0, 0.1238], ["C", "4i", 0.4903, 0, 0.7117]], "relaxed_in": "r²SCAN", "starting_structure": "a calculated one from the Alexandria database"}, "ground_state": {"method": "r²SCAN", "program": "our DFT code", "energy_above_hull_meV_per_atom": 49, "magnetic_order": "antiferromagnetic"}, "notes_on_the_results": {"notes": ["Part of Y 4d lies far down, among the s bands, which pull its lower mark down to −8.4 eV, and can pull its centre too, which comes out at −2.58 eV, so neither is given as a value.", "Within 1.5 eV of the Fermi level the density of states, per eV and atom and averaged over about 0.1 eV, is highest (0.82) at −1.25 eV. It stays above half of that from −1.43 to −0.78 eV. Within 1.5 eV of the Fermi level it is lowest (0.28) at −0.55 eV."]}, "run_times": {"this_property": ["Our DFT code, r²SCAN single point with density of states (20 atoms, 168 k-points, 910-point k-mesh for the density of states, spin-polarised): 1.8 min on 16 vCPUs (AMD EPYC)."]}}